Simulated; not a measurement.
{"formula": "La2O2(SO4)", "space_group": "C2/c", "property": "the elastic constants, and the bulk, shear and Young's moduli, in a hybrid", "method": {"name": "small strains in a hybrid, starting from the crystal as relaxed in HSEsol", "program": "dft", "run_in": "HSEsol", "as_run": ["The DFT code strained the relaxed crystal in HSEsol. Its stresses are corrected for a coarse k-mesh by runs of r²SCAN."], "in_general": "The crystal is strained slightly along each independent direction, in the hybrid that relaxed it and its own magnetic order. Each cell's atoms are relaxed on a coarse k-mesh, and r²SCAN's change of stress on a fine one corrects for that, except in a magnetic or correlated insulator, or where a strain nearly closes r²SCAN's gap. The moduli are Hill's means at 0 K. The DFT code relaxes the crystal and each strained cell's atoms, and gives the stresses. Our own scripts combine them and fit the constants."}, "notes": ["The DFT code strained the relaxed crystal in HSEsol. Its stresses are corrected for a coarse k-mesh by runs of r²SCAN."], "values": {"bulk_modulus_in_GPa": 117, "shear_modulus_in_GPa": 44, "Young's_modulus_in_GPa": 118}, "structure": {"cell": {"a": 14.282, "b": 4.243, "c": 8.296, "beta": 107.02}, "sites": [["La", "8f", 0.1672, 0.0059, 0.0836], ["S", "4e", 0, 0.4436, 0.25], ["O", "8f", 0.0009, 0.2396, 0.3946], ["O", "8f", 0.0888, 0.3632, 0.7932], ["O", "8f", 0.2473, 0.4872, 0.6236]], "relaxed_in": "HSEsol", "starting_structure": "a calculated one from the Materials Project"}, "notes_on_the_results": {"notes": ["Elastic constants in GPa (atoms relaxed under strains of about 1%, x along a and y in the plane of a and b): C₁₁ = 170, C₁₂ = 98.1, C₁₃ = 87.9, C₂₂ = 177, C₂₃ = 79.2, C₃₃ = 179, C₄₄ = 65.3, C₅₅ = 44.4, C₆₆ = 33.6, C₁₅ = −6.7, C₂₅ = 8.8, C₃₅ = 4.7, C₄₆ = −6.8.", "A polycrystal, by Hill's mean: bulk modulus 117 GPa, shear modulus 44.3 GPa, Young's modulus 118 GPa, Poisson's ratio 0.33.", "Held at HSEsol's lattice and not its own, and with its atoms relaxed, r²SCAN gives a bulk modulus of 129 GPa and a shear modulus of 46.4 GPa."]}, "run_times": {"this_calculation": ["r²SCAN relaxation in a fixed cell for the elastic constants, 9 runs (18 atoms, 80 k-points): from 9 s (5 steps) to 34 s (6 steps) on 16 vCPUs (AMD EPYC), summing to 2.4 min.", "HSEsol relaxation in a fixed cell for the elastic constants, 8 runs (18 atoms, 16 k-points): from 83 s to 4.3 min (both of those: 6 steps) on 16 vCPUs, summing to 24 min.", "r²SCAN single point for the elastic constants, 12 runs (18 atoms): from 6 s (16 k-points) to 28 s (80 k-points) on 4 vCPUs, summing to 2.4 min.", "r²SCAN single point for the elastic constants, 4 runs (18 atoms, 80 k-points): 7 to 28 s each on 16 vCPUs, summing to 55 s.", "Together these used 7.5 vCPU-hours."]}}